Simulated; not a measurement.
{"formula": "FrV(PO4)2", "space_group": "C2/m", "property": "orbital make-up of the electronic states", "method": {"name": "r²SCAN+U (U = 1 eV on V), with Löwdin's projections of the states", "program": "our DFT code", "known_error": "In our tests on eleven compounds of Cr to Ni, VASP's U, which acts on other orbitals than our DFT code's, gave the d states 1 to 9 points more of the valence edge, in one made the lowest empty state another band's, and moved the d states' centre up by up to 0.4 eV and the anion's p down by up to 0.6 in the five where those were compared, while another choice of orbitals often changes a share by 10 to 60% of itself."}, "notes": ["Our DFT code projects the states on free atoms' orbitals, made orthogonal by Löwdin's method, and our own script averages over energy, so counts and shares are approximate.", "A shell's centre is the mean energy of the middle 80% of its filled states, over all its element's atoms, and its marks are the means around their 10% and 90% points. Its count includes its share of the bonds, so a formally empty shell has one too.", "What a shell has below the lowest energy that is counted, as in the 2s bands of N, O and F, is left out, so its count can be short.", "Energies are from the valence-band top, and states are counted down to −12 eV. A shell may have gaps between its marks, so its centre is a mean and needn't be a level. Weight in a distant band can pull a mark far out, and the centre too.", "The U lowers the filled states of the shell that it acts on and raises the empty ones, so these figures depend on its size.", "The shares of the highest filled and the lowest empty state are means over any states that are degenerate with them. Those within 0.3 eV can differ, since a flatter band nearby can outweigh that state.", "The rest of the states lies in shells that aren't named, such as most elements' outer s, or in no orbital, as between the atoms. Most metals' empty p shells aren't projected on, so their neighbours' counts and shares take in part of that weight.", "The values leave out spin–orbit coupling.", "The remaining notes are on the crystal's structure and ground state.", "Nearly all the compounds of Fr from which the hull is built are copies of like elements' compounds, so a missing competing phase is likelier than usual.", "In our tests on oxides, the gap in r²SCAN with a U missed measured ones by 0.5 eV on average, and was about as often too wide as too narrow."], "values": {"filled_shells": {"V 3d": {"electrons_per_atom": 2.8, "centre_eV": -4.46, "lower_mark_eV": -7.9, "upper_mark_eV": -1.4}, "P 3p": {"electrons_per_atom": 1.0, "centre_eV": -5.05, "lower_mark_eV": -7.1, "upper_mark_eV": -1.8}, "O 2p": {"electrons_per_atom": 4.9, "centre_eV": -2.95, "lower_mark_eV": -6.8, "upper_mark_eV": -0.5}}, "shares_within_0.3_eV_of_the_valence_band_top_percent": {"O 2p": 97, "V 3d": 1, "the rest": 2}, "shares_within_0.3_eV_of_the_conduction_band_bottom_percent": {"V 3d": 75, "O 2p": 20, "P 3p": 2, "the rest": 3}, "shares_of_the_highest_filled_state_percent": {"O 2p": 97, "V 3d": 1, "the rest": 2}, "shares_of_the_lowest_empty_state_percent": {"V 3d": 80, "O 2p": 12, "P 3p": 4, "the rest": 4}}, "structure": {"cell": {"a": 8.251, "b": 5.124, "c": 9.027, "beta": 95.02}, "sites": [["Fr", "2a", 0, 0, 0], ["V", "2c", 0, 0, 0.5], ["P", "4i", 0.3665, 0, 0.6761], ["O", "4i", 0.2176, 0, 0.557], ["O", "4i", 0.3212, 0, 0.8314], ["O", "8j", 0.0298, 0.2573, 0.3572]], "relaxed_in": "r²SCAN+U (U = 1 eV on V)", "starting_structure": "a guess, made by putting other elements into another crystal's structure, with its cell estimated from like compounds, by learned potentials and a fit to DFT's volumes"}, "ground_state": {"method": "r²SCAN+U", "program": "our DFT code", "energy_above_hull_meV_per_atom": 21, "magnetic_order": "none"}, "run_times": {"this_property": ["Our DFT code, r²SCAN+U single point with density of states (12 atoms, 108 k-points, 1,183-point k-mesh for the density of states): 36 s on 16 vCPUs (Intel Xeon)."]}}